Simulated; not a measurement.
{"formula": "LaGa3Ge", "space_group": "Cmcm", "property": "relaxed structure and formation energy", "method": {"name": "r²SCAN", "program": "dft", "known_error": "On alloys and other crystals with few anions or none in our tests, it missed measured formation enthalpies by 0.05 eV per atom and volumes by 1.5% on average. Its competing phases and elements may have used any of our builds. Put on one zero, their energies agreed within 0.13 meV per atom in nine of ten, but about one magnetic run in fifty ended in another state."}, "notes": ["The hull is built from a list of measured and predicted phases of these elements, in the same method. Most of those were relaxed by a learned potential and then loosely by DFT, which in a few left the potential's cell as it was.", "The states at the Fermi level are averaged over about 0.1 eV.", "A label such as Ga1 counts that element's sites, in the structure's order.", "The formation energy is relative to double hcp La, α-Ga and diamond Ge.", "Our list of phases has no other structure of this formula, so none was compared."], "structure": {"cell": {"a": 6.688, "b": 9.604, "c": 6.519}, "sites": [["La", "4c", 0, 0.2337, 0.25], ["Ga", "4c", 0, 0.6306, 0.25], ["Ga", "8e", 0.2677, 0, 0], ["Ge", "4c", 0, 0.889, 0.25]], "relaxed_in": "r²SCAN", "before_relaxation": {"source": "a calculated one from the Alexandria database", "space_group": "Cmcm", "cell": {"a": 6.817, "b": 9.717, "c": 6.476}, "sites": [["La", "4c", 0, 0.2321, 0.25], ["Ga", "4c", 0, 0.6342, 0.25], ["Ga", "8e", 0.2704, 0, 0], ["Ge", "4c", 0, 0.8909, 0.25]]}}, "values": {"formation_energy_eV_per_atom": -0.461, "energy_above_hull_meV_per_atom": 84, "cohesive_energy_eV_per_atom": 3.73, "band_gap_eV": 0.0, "states_at_fermi_level_per_eV_per_atom": 0.36, "unenhanced_sommerfeld_coefficient_mJ_per_K2_per_mol_of_atoms": 0.84, "density_g_per_cm3": 6.67, "volume_Å3_per_atom": 20.94, "magnetic_order": "none", "dimensions_of_bonding": 3, "is_polar": false, "nearest_neighbours_Å": {"Ga–Ge": 2.48, "Ga–Ga": 2.58, "La–Ga": 3.3}, "neighbours": {"La": "12 Ga at 3.30 to 3.51 Å and 5 Ge (1 at 3.31, 2 at 3.47 and 2 at 3.66 Å)", "Ga1": "1 Ge at 2.48 Å, 4 Ga at 2.58 Å and 4 La (2 at 3.49 and 2 at 3.51 Å)", "Ga2": "5 Ga (2 at 2.58, 1 at 3.11 and 2 at 3.26 Å), 2 Ge at 2.65 Å and 4 La (2 at 3.30 and 2 at 3.41 Å)", "Ge": "5 Ga (1 at 2.48 and 4 at 2.65 Å) and 5 La (1 at 3.31, 2 at 3.47 and 2 at 3.66 Å)"}, "shortest_distances_of_other_pairs_Å": {"Ge–Ge": 3.9}, "lowest_mixture_of_other_formulas": [{"formula": "LaGa3", "space_group": "C2/m", "share_of_atoms": 0.8, "formation_energy_eV_per_atom": -0.682, "structure_is_by_analogy": true}, {"formula": "Ge", "share_of_atoms": 0.2}], "energy_above_that_mixture_meV_per_atom": 84}, "notes_on_the_results": {"notes": ["DFT reaches this structure both by itself and after a learned potential has taken the relaxation's first steps. No distortion of lower symmetry was looked for, except any that an order of spins or orbitals brings, so the crystal may be unstable against one.", "No lower state came from starting with parallel or opposed spins."]}, "run_times": {"relaxation_and_ground_state": ["The learned potential PET-MAD, first guess at the structure, which DFT may not use (10 atoms): 8 s on 4 vCPUs (AMD EPYC).", "r²SCAN single point, 9 runs (10 atoms): from 12 s (180 k-points, light settings) to 45 s (180 k-points, spin-polarised, light settings) on 4 vCPUs (Intel Xeon), summing to 3.6 min.", "r²SCAN single point, 4 runs (20 atoms, spin-polarised, light settings): from 11 s (90 k-points) to 22 s (108 k-points) on 16 vCPUs (Intel Xeon), summing to 67 s.", "r²SCAN relaxation, 3 runs (10 atoms): from 9 s (192 k-points, 5 steps) to 21 s (180 k-points, 13 steps) on 16 vCPUs (Intel Xeon), summing to 43 s.", "r²SCAN relaxation (10 atoms, 72 k-points, 5 steps): 27 s on 4 vCPUs (Intel Xeon).", "r²SCAN single point with band energies (10 atoms, 192 k-points, bands at 179 k-points): 20 s on 16 vCPUs (Intel Xeon).", "Together these used 52 vCPU-minutes."]}}